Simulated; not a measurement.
{"material": "amorphous Si₀.₈B₀.₂O₁.₃₈N₀.₃₅ on InAs", "family": "amorphous insulators on silicon, germanium and other cubic channels", "design": {"channel": "InAs", "host": "Si", "guest": "B", "share": 0.2, "nitrogen": 0.2}, "what": "one cell of amorphous Si₀.₈B₀.₂O₁.₃₈N₀.₃₅", "formula": "B9N15O63Si36", "method": "Quenched from the melt with the learned potential PET-MAD, which also gave the vibrations, and relaxed with its cell in r²SCAN (our DFT code). The gap with vibrations is from one snapshot, so its difference from the gap at rest is noisy. A gap is at Γ. It passes over one filled level for every 20 anions, and up to as many empty ones that are spread over fewer than ten atoms. The optical permittivity is from r²SCAN in VASP.", "check_against_measurements": {"summary": "This method failed its check, against internal photoemission from one group on 12 channels and photoemission from seven groups on silicon. Between channels, a change in the insulator's conduction edge over the channel's valence edge was 0.68 eV off (root mean square), where 0.5 was allowed and predicting no change gives 0.70. A change of insulator was 0.69 eV off for electrons, against 0.64, and 0.87 for holes, against 0.92. Without silica, both were about twice as far off as predicting no change. Against internal photoemission, the conduction edges of insulators other than silica lay 0.5 eV too low on silicon, on average, and 0.5 eV too high on germanium. Barriers for holes were 0.7 eV too high on average, and Al₂O₃'s and HfO₂'s on silicon 0.9 to 2.3 eV too high. Nine of the alloy channels weren't compared, SiGe among them. The channel's gap, which the barrier for electrons subtracts, is unchecked, as are the density, the permittivity and the bonds.", "properties": {}}, "caveats": ["By our own rule, a cell is partly crystallised if its cations' strongest Bragg peak is over half a perfect crystal's. Glassy ones have 0.15 to 0.4 of it, and some lie between.", "The hybrid's gaps of these glasses can miss those of real films by about 2 eV either way. Silica's is 9.9 eV against a measured 8.9 (Afanas'ev and Stesmans, 2000)."], "quench_ps": 13.8, "partly_crystallised": false, "density_g_cm3": 2.17, "optical_permittivity_zz": 2.221, "gap_ev": {"r2scan": 4.927, "hse06": 5.919, "dielectric_dependent_pbe0": 8.553, "dielectric_dependent_pbe0_with_vibrations": 8.055}, "cations": {"B": {"anions_around": 3.0, "median_bond_angstrom": 1.372}, "Si": {"anions_around": 3.972, "median_bond_angstrom": 1.63}}, "largest_force_left_ev_angstrom": 0.032, "structure_from_learned_potential": {"lattice_angstrom": [[12.079, 0.0, 0.0], [0.0, 12.079, 0.0], [0.0, 0.0, 12.079]], "sites_fractional": [["Si", 0.5719, 0.3304, 0.0886], ["O", 0.5808, 0.5327, 0.6663], ["O", 0.0175, 0.972, 0.8368], ["O", 0.0707, 0.3614, 0.5129], ["Si", 0.9723, 0.6013, 0.934], ["B", 0.8904, 0.7649, 0.2269], ["O", 0.6912, 0.2223, 0.4295], ["Si", 0.5871, 0.4676, 0.5489], ["Si", 0.1831, 0.0752, 0.039], ["Si", 0.9634, 0.0383, 0.517], ["Si", 0.0327, 0.256, 0.9809], ["O", 0.7655, 0.3737, 0.7962], ["O", 0.7987, 0.5556, 0.6743], ["O", 0.3759, 0.7075, 0.4106], ["O", 0.1215, 0.7073, 0.5572], ["Si", 0.2609, 0.368, 0.9312], ["Si", 0.3645, 0.4643, 0.1491], ["O", 0.6697, 0.9317, 0.8323], ["Si", 0.4868, 0.6316, 0.4243], ["Si", 0.9848, 0.9172, 0.7213], ["N", 0.7394, 0.8405, 0.0391], ["Si", 0.9407, 0.3936, 0.0876], ["O", 0.3298, 0.2227, 0.3044], ["N", 0.037, 0.9267, 0.4683], ["O", 0.9125, 0.9686, 0.9937], ["O", 0.7034, 0.5106, 0.4881], ["O", 0.4476, 0.0163, 0.138], ["O", 0.6403, 0.6496, 0.1196], ["O", 0.8566, 0.3955, 0.1901], ["O", 0.1106, 0.2596, 0.3276], ["O", 0.1053, 0.8794, 0.6768], ["O", 0.4527, 0.911, 0.4622], ["O", 0.8776, 0.5447, 0.8643], ["Si", 0.0192, 0.4589, 0.5858], ["O", 0.5375, 0.6187, 0.3015], ["O", 0.6574, 0.3636, 0.9854], ["O", 0.9296, 0.5242, 0.507], ["N", 0.6641, 0.7491, 0.71], ["O", 0.5784, 0.3374, 0.5639], ["Si", 0.4684, 0.8863, 0.1117], ["Si", 0.5631, 0.2423, 0.4681], ["N", 0.5074, 0.1288, 0.5164], ["N", 0.4857, 0.2123, 0.0792], ["Si", 0.8074, 0.1756, 0.3864], ["Si", 0.7586, 0.3079, 0.9133], ["Si", 0.5898, 0.5501, 0.1975], ["O", 0.1465, 0.9419, 0.0577], ["B", 0.6234, 0.1232, 0.9206], ["B", 0.3484, 0.7124, 0.6934], ["Si", 0.357, 0.8182, 0.4843], ["O", 0.851, 0.0643, 0.4487], ["O", 0.1201, 0.5319, 0.6337], ["O", 0.4495, 0.6836, 0.7362], ["N", 0.943, 0.7213, 0.0078], ["O", 0.6577, 0.0485, 0.0024], ["B", 0.1613, 0.6362, 0.6367], ["O", 0.5248, 0.8723, 0.9887], ["O", 0.0834, 0.6205, 0.864], ["Si", 0.0171, 0.6501, 0.1189], ["B", 0.5114, 0.1137, 0.1449], ["O", 0.3554, 0.8113, 0.1149], ["N", 0.1414, 0.7219, 0.1258], ["O", 0.9483, 0.8545, 0.1652], ["O", 0.2774, 0.6824, 0.9507], ["B", 0.7453, 0.39, 0.2077], ["B", 0.6874, 0.1831, 0.2163], ["O", 0.9352, 0.0151, 0.6455], ["Si", 0.2069, 0.1779, 0.2833], ["Si", 0.6775, 0.7739, 0.1509], ["N", 0.5075, 0.4558, 0.1262], ["O", 0.7373, 0.9113, 0.6178], ["O", 0.8992, 0.8103, 0.716], ["O", 0.4938, 0.3047, 0.3681], ["Si", 0.7874, 0.7854, 0.64], ["O", 0.3017, 0.0892, 0.9786], ["Si", 0.1516, 0.9522, 0.3852], ["O", 0.787, 0.1452, 0.2577], ["Si", 0.8802, 0.8451, 0.0321], ["Si", 0.4083, 0.1806, 0.9533], ["N", 0.6738, 0.2959, 0.1842], ["O", 0.3323, 0.5966, 0.1503], ["O", 0.1319, 0.319, 0.9163], ["O", 0.1339, 0.8941, 0.2681], ["O", 0.9021, 0.2707, 0.4006], ["Si", 0.5003, 0.0035, 0.5444], ["O", 0.4803, 0.5078, 0.4749], ["Si", 0.8098, 0.5721, 0.5421], ["B", 0.3934, 0.3152, 0.3171], ["O", 0.5153, 0.1217, 0.8867], ["Si", 0.0315, 0.2608, 0.4354], ["N", 0.0585, 0.1161, 0.9745], ["Si", 0.6383, 0.8908, 0.71], ["O", 0.3541, 0.4137, 0.2742], ["O", 0.7078, 0.1876, 0.8806], ["O", 0.9557, 0.4127, 0.6955], ["O", 0.2559, 0.4843, 0.8626], ["Si", 0.6477, 0.9212, 0.9638], ["O", 0.7809, 0.7747, 0.2426], ["O", 0.9512, 0.6716, 0.2378], ["Si", 0.2184, 0.6091, 0.8524], ["O", 0.5685, 0.8405, 0.1932], ["O", 0.2808, 0.4062, 0.0638], ["O", 0.3506, 0.7919, 0.6142], ["N", 0.3616, 0.289, 0.8904], ["Si", 0.1238, 0.8416, 0.55], ["O", 0.5268, 0.9477, 0.663], ["O", 0.5499, 0.6974, 0.5274], ["N", 0.2333, 0.8768, 0.4677], ["B", 0.9952, 0.0211, 0.9346], ["O", 0.6008, 0.1094, 0.2143], ["O", 0.0427, 0.3084, 0.1076], ["Si", 0.8505, 0.4671, 0.7587], ["O", 0.0408, 0.1479, 0.508], ["O", 0.1989, 0.072, 0.3644], ["O", 0.6982, 0.4861, 0.2426], ["Si", 0.5617, 0.6654, 0.662], ["O", 0.8115, 0.708, 0.5327], ["Si", 0.1029, 0.8561, 0.1488], ["Si", 0.2813, 0.7006, 0.0837], ["N", 0.9955, 0.5259, 0.0574], ["O", 0.1897, 0.1355, 0.1583], ["N", 0.894, 0.315, 0.9713], ["N", 0.2445, 0.6621, 0.7224]]}, "structure_after_r2scan": {"lattice_angstrom": [[11.631, -0.298, -0.204], [-0.298, 12.116, -0.024], [-0.204, -0.024, 12.646]], "sites_fractional": [["Si", 0.575, 0.3356, 0.0899], ["O", 0.5704, 0.5296, 0.6589], ["O", 0.0368, 0.9942, 0.8273], ["O", 0.0841, 0.3684, 0.5215], ["Si", 0.971, 0.5937, 0.9323], ["B", 0.8876, 0.7696, 0.2128], ["O", 0.6936, 0.2256, 0.4341], ["Si", 0.5774, 0.465, 0.5466], ["Si", 0.172, 0.0794, 0.0526], ["Si", 0.9691, 0.0429, 0.5174], ["Si", 0.0287, 0.2551, 0.9819], ["O", 0.7576, 0.3636, 0.7975], ["O", 0.7975, 0.5462, 0.6744], ["O", 0.3759, 0.6994, 0.4026], ["O", 0.1062, 0.7146, 0.5795], ["Si", 0.2623, 0.3715, 0.93], ["Si", 0.3643, 0.4626, 0.1481], ["O", 0.6566, 0.921, 0.8319], ["Si", 0.4881, 0.626, 0.4229], ["Si", 0.0047, 0.9339, 0.7166], ["N", 0.7329, 0.8347, 0.0316], ["Si", 0.946, 0.3912, 0.0863], ["O", 0.3363, 0.2147, 0.2972], ["N", 0.0342, 0.9277, 0.4723], ["O", 0.9143, 0.9471, 0.9608], ["O", 0.6978, 0.5132, 0.4916], ["O", 0.4421, 0.0198, 0.1299], ["O", 0.6329, 0.6548, 0.1283], ["O", 0.8733, 0.3989, 0.1913], ["O", 0.1226, 0.261, 0.3399], ["O", 0.1271, 0.9032, 0.6692], ["O", 0.4567, 0.9002, 0.4643], ["O", 0.8781, 0.5312, 0.858], ["Si", 0.0195, 0.4552, 0.5921], ["O", 0.5476, 0.6116, 0.3099], ["O", 0.6579, 0.3674, 0.9886], ["O", 0.9297, 0.52, 0.5148], ["N", 0.6726, 0.7473, 0.7053], ["O", 0.572, 0.3347, 0.5605], ["Si", 0.4643, 0.8918, 0.1073], ["Si", 0.5614, 0.241, 0.4662], ["N", 0.5021, 0.1234, 0.5072], ["N", 0.4856, 0.2159, 0.0784], ["Si", 0.8105, 0.181, 0.3924], ["Si", 0.7516, 0.3087, 0.9151], ["Si", 0.5968, 0.552, 0.2053], ["O", 0.1472, 0.944, 0.0667], ["B", 0.6128, 0.1173, 0.926], ["B", 0.348, 0.7124, 0.6916], ["Si", 0.3548, 0.8045, 0.4781], ["O", 0.8519, 0.0695, 0.4509], ["O", 0.1156, 0.5376, 0.6487], ["O", 0.4556, 0.6907, 0.7294], ["N", 0.935, 0.7101, 0.0008], ["O", 0.656, 0.0407, 0.997], ["B", 0.152, 0.6455, 0.6543], ["O", 0.5102, 0.869, 0.9883], ["O", 0.0847, 0.6202, 0.868], ["Si", 0.0088, 0.6483, 0.112], ["B", 0.5098, 0.1184, 0.1403], ["O", 0.3501, 0.8122, 0.1227], ["N", 0.139, 0.7223, 0.1247], ["O", 0.9483, 0.852, 0.1451], ["O", 0.2829, 0.6813, 0.9604], ["B", 0.7581, 0.3979, 0.208], ["B", 0.6922, 0.1926, 0.2181], ["O", 0.9473, 0.0248, 0.6417], ["Si", 0.2045, 0.1718, 0.2888], ["Si", 0.6741, 0.7818, 0.1468], ["N", 0.5116, 0.4566, 0.1312], ["O", 0.7473, 0.9146, 0.6271], ["O", 0.918, 0.8208, 0.7151], ["O", 0.4989, 0.3087, 0.3678], ["Si", 0.799, 0.7899, 0.6437], ["O", 0.289, 0.1027, 0.9923], ["Si", 0.145, 0.9424, 0.3843], ["O", 0.7916, 0.1585, 0.2672], ["Si", 0.8775, 0.8341, 0.0167], ["Si", 0.4014, 0.1868, 0.9585], ["N", 0.6801, 0.3036, 0.1842], ["O", 0.3307, 0.5936, 0.152], ["O", 0.1268, 0.3189, 0.9141], ["O", 0.1177, 0.8858, 0.2706], ["O", 0.9113, 0.2771, 0.4111], ["Si", 0.503, 0.9995, 0.5406], ["O", 0.4689, 0.5036, 0.4719], ["Si", 0.8115, 0.5715, 0.5498], ["B", 0.3974, 0.3128, 0.3112], ["O", 0.4985, 0.1137, 0.8986], ["Si", 0.0456, 0.2659, 0.4441], ["N", 0.0466, 0.1147, 0.9838], ["Si", 0.6419, 0.8871, 0.709], ["O", 0.3537, 0.4065, 0.2657], ["O", 0.6954, 0.1875, 0.8868], ["O", 0.9487, 0.4005, 0.6905], ["O", 0.2602, 0.4884, 0.8653], ["Si", 0.6392, 0.914, 0.9583], ["O", 0.7803, 0.7902, 0.2371], ["O", 0.9397, 0.6729, 0.2214], ["Si", 0.2234, 0.6127, 0.8589], ["O", 0.5699, 0.8527, 0.1853], ["O", 0.2801, 0.406, 0.0588], ["O", 0.3422, 0.7705, 0.5997], ["N", 0.3641, 0.2944, 0.8935], ["Si", 0.1244, 0.8455, 0.5528], ["O", 0.5323, 0.9466, 0.6555], ["O", 0.5519, 0.6927, 0.5264], ["N", 0.2282, 0.8624, 0.4601], ["B", 0.9976, 0.0203, 0.923], ["O", 0.6024, 0.1149, 0.2093], ["O", 0.0503, 0.3083, 0.1027], ["Si", 0.8466, 0.4559, 0.7545], ["O", 0.0556, 0.1518, 0.5092], ["O", 0.196, 0.0637, 0.363], ["O", 0.7156, 0.4953, 0.2392], ["Si", 0.5635, 0.6625, 0.6559], ["O", 0.822, 0.7075, 0.5457], ["Si", 0.1039, 0.8547, 0.1501], ["Si", 0.2794, 0.697, 0.0878], ["N", 0.9959, 0.5235, 0.0524], ["O", 0.1721, 0.1329, 0.1694], ["N", 0.8895, 0.3133, 0.9756], ["N", 0.2428, 0.6736, 0.7363]]}, "run_times": ["r²SCAN and HSE06 on the channel's crystal in our DFT code (8 atoms): 52 s on 16 vCPUs (AMD EPYC).", "melt, quench and vibrations of the glass with PET-MAD, 6 runs (123 atoms): 1,423 to 1,888 s each on 4 vCPUs (AMD EPYC, Intel Xeon).", "r²SCAN relaxation of the glass in our DFT code, 6 runs (123 atoms): 105 to 310 s each on 16 vCPUs (AMD EPYC, Intel Xeon).", "levels of the glass in our DFT code, once with HSE06 and twice with dielectric-dependent PBE0, 6 runs (123 atoms): 286 to 684 s each on 16 vCPUs (AMD EPYC, Intel Xeon).", "melt and quench of the insulator on the channel with PET-MAD, 10 runs (279 atoms): 1,120 to 1,779 s each on 16 vCPUs (AMD EPYC).", "r²SCAN relaxation of the stack in our DFT code, 10 runs (279 atoms): 307 to 1,328 s each on 16 vCPUs (AMD EPYC, Intel Xeon)."]}